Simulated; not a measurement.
{"formula": "SrCaNi4Sn2", "space_group": "P-6m2", "property": "optical response and colour of a metal", "method": {"name": "r²SCAN", "program": "dft", "known_error": "In our tests on 21 metals, its reflectance near 633 nm missed the measured one by 4 percentage points in the median, but by 19 to 28 in copper, TiN and AuAl₂, and in an earlier test by 38 in VN."}, "notes": ["The spectrum is that of independent particles, without local fields or spin–orbit coupling. The free electrons' damping isn't calculated, but taken as 0.1 eV. The transitions between bands are smeared by 0.1 eV, and their lifetimes, which would smooth peaks and dips, are left out.", "A reflectance is a flat surface's at normal incidence, and the colour is that of its mirror reflection in daylight. They and ε are means over polarisations. The film is free-standing and has that mean ε, and the sunlight is AM1.5G. The sphere is far smaller than the wavelength, and a value for a range is a mean over photon energy. The dip is the lowest clear local minimum from 390 to 750 nm, and its place is only rough.", "The lowest plasmon is taken as the first energy at which ε₁ rises through zero with an ε₂ under 2, or under 5 if that zero is sharp. The strongest peak of energy loss can lie far higher. Over 8 eV ε₁ often grazes zero, so the plasmon can be many eV wide, and another zero could have counted. Its energy hasn't been tested against measurement."], "values": {"unscreened_plasma_energy_of_free_electrons_eV": 5.11, "least_unscreened_plasma_energy_over_polarisations_eV": 2.22, "polarisation_of_plasmon_and_onset": "across c", "lowest_plasmon_eV": 12.08, "interband_onset_eV": null, "reflectance_percent": {"450 nm": 44, "550 nm": 47, "633 nm": 44, "650 nm": 46}, "permittivity_at_633_nm": {"ε1": -0.52, "ε2": 9.7}, "dip_in_reflectance": {"wavelength_nm": 600, "reflectance_percent": 42}, "interband_ε2": {"0.5 eV": 6.6, "0.75 eV": 4.2, "1 eV": 6.2, "1.25 eV": 16, "1.5 eV": 12, "2 eV": 9.4, "3 eV": 6.0, "5 eV": 4.4}, "plasmonic_quality_−ε1/ε2_at_633_nm": 0.05, "colour_CIELAB": {"L*": 74, "a*": -7, "b*": 1, "C*": 7}, "sunlight_absorbed_by_an_opaque_piece_percent": 44, "daylight_through_a_10_nm_film_percent": 37, "width_of_hyperbolic_range_eV": 0.51, "absorption_of_a_small_sphere_in_water_um2_per_um3": {"400 to 700 nm": 29, "700 to 1350 nm": 8.1}, "mean_interband_ε2_from_800_to_2500_nm": 8.6}, "structure": {"cell": {"a": 4.331, "c": 10.166}, "sites": [["Sr", "1a", 0, 0, 0], ["Ca", "1d", "1/3", "2/3", 0.5], ["Ni", "2g", 0, 0, 0.2927], ["Ni", "2h", "1/3", "2/3", 0.2262], ["Sn", "2i", "2/3", "1/3", 0.2596]], "relaxed_in": "r²SCAN", "starting_structure": "a calculated one from the Open Quantum Materials Database"}, "ground_state": {"method": "r²SCAN", "program": "dft", "energy_above_hull_meV_per_atom": 65, "magnetic_order": "none"}, "notes_on_the_results": {"notes": ["The free electrons' plasma energy is 5.11 eV (6.1 across c and 2.2 along c). The plasmon is given for light polarised across c, where the crystal conducts best. That polarisation's ε₁ first rises through zero at 3.64 eV, but with an ε₂ of 3.9 that is too damped to count as a plasmon. With such a loss a zero counts only if its width is under a fifth of its energy, and this one's width is 0.85 eV. The lowest zero that is sharp, or has little loss, is the plasmon at 12.08 eV.", "Up to 8 eV, the mean ε₂ of the transitions between bands has local peaks of 15 at 1.3 eV, 13 at 2.3 eV, 7.2 at 4.4 eV and 6.4 at 5.9 eV. For light polarised across c, the ε₂ of the transitions between bands is already over 1 at 0.3 eV, the lowest energy that is looked at, so no onset is given. A clear window, in which it stays under 1 just above the plasmon, is looked for only where the plasmon lies under 5 eV.", "At 633 nm, by axis, ε is −2.0 + 8.4i across c and 2.4 + 12i along c. Depending on the polarisation, it reflects 45% across c and 42% along c, a contrast of 3 points.", "Between 0.5 and 5 eV, a small sphere of it in water absorbs with its most prominent peak at 3.48 eV, where its cross-section for each volume is 55 μm² per μm³ and ε is −1.3 + 4.6i for the polarisation that absorbs most. By 5 eV that cross-section has risen further, to 73. The sphere's plasmon needs ε₁ near −3.5 and a small ε₂.", "From 0.68 eV to 1.19 eV the crystal is hyperbolic: ε₁ is negative for one polarisation and positive for another, and in both larger in size than ε₂. The loss matters least at 0.82 eV, where ε is −46 + 12i across c and 11 + 2.8i along c. Its lower end is set by the positive ε₁, and just beyond it ε is 3.5 + 3.6i along c. Its upper end is set by the positive ε₁, and just beyond it ε is 25 + 26i along c."]}, "run_times": {"this_property": ["r²SCAN single point with independent-particle optics (8 atoms, 500 k-points, 140 bands, k·p interpolation between the k-points): 1.8 min on 4 vCPUs (AMD EPYC)."]}}